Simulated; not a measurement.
{"formula": "RbCaInCl4", "space_group": "I4mm", "property": "refractive index and optical absorption", "method": {"name": "r²SCAN+rVV10 by independent particles, moved to HSE06's gap, without excitons, local fields, phonons or spin–orbit coupling", "program": "dft", "known_error": "In our tests on 54 crystals with direct gaps over 1.2 eV, it missed the refractive index measured below the gap by 3% on average, while Abbe numbers were about a quarter too high, and absorption near the edge was often only half the measured."}, "notes": ["The onsets rest on HSE06's gap, which is too narrow in such halides, and leave out excitons, which lower a real edge and so take back part of that error. In our tests on five, that gap lay from 1.5 eV under the measured edge of absorption to 0.3 above it.", "Coordinates of k are in the reciprocal axes of the conventional cell.", "The remaining notes are on the crystal's structure and ground state.", "The gap of a halide in r²SCAN+rVV10 is typically 25 to 35% too narrow, by our tests."], "values": {"refractive_index_at_long_wavelengths": 1.75, "electronic_permittivity": 3.07, "refractive_index_at_589_nm": 1.8, "refractive_index_at_589_nm_by_polarisation": {"across c": 1.79, "along c": 1.82}, "birefringence_at_long_wavelengths": 0.032, "birefringence_at_589_nm": 0.03, "abbe_number": 23, "onset_of_direct_absorption_at_1_per_μm_eV": 4.47, "onset_above_band_gap_eV": 0.0, "onset_of_direct_absorption_at_10_per_μm_eV": 4.54, "direct_absorption_at_589_nm_per_μm": 0, "efficiency_of_an_ideal_solar_cell_0.5_μm_thick_by_direct_absorption_percent": 0.0}, "structure": {"cell": {"a": 5.272, "c": 16.075}, "sites": [["Rb", "2a", 0, 0, 0], ["Ca", "2a", 0, 0, 0.3604], ["In", "2a", 0, 0, 0.71], ["Cl", "2a", 0, 0, 0.1946], ["Cl", "2a", 0, 0, 0.535], ["Cl", "4b", 0, 0.5, 0.3687]], "relaxed_in": "r²SCAN+rVV10", "starting_structure": "a calculated one from the Alexandria database"}, "ground_state": {"method": "r²SCAN+rVV10", "program": "dft", "energy_above_hull_meV_per_atom": 71, "magnetic_order": "none"}, "notes_on_the_results": {"notes": ["Every transition is moved up by 0.62 eV, which makes the least direct gap 4.47 eV, as in HSE06. That is also its band gap, to within 0.02 eV.", "The transition across r²SCAN+rVV10's least direct gap, at a point near k = (0.52, 0, 0.05), is allowed: its Kane energy 2|p|²/m is 1.66 eV, as a mean over polarisations (2.5 across c and 0.07 along c).", "Some polarisation reaches 1 per μm at 4.47 eV, and at 5.07 eV all of them do, a spread of 0.60 eV. By axis, it is first reached at 4.47 eV across c and 5.07 eV along c.", "Up to 11 eV, the mean ε₂, smoothed by 0.1 eV, has 5 peaks, of which the lowest in energy and the most prominent are 1.8 at 5.1 eV, 4.5 at 6.0 eV, 3.0 at 7.1 eV and 3.0 at 10.4 eV."]}, "run_times": {"this_property": ["HSE06 single point with band energies (7 atoms, 32 k-points, bands at 3 k-points): 10 s on 16 vCPUs (Intel Xeon).", "r²SCAN+rVV10 single point with independent-particle optics (7 atoms, 72 k-points, 75 bands, k·p interpolation between the k-points): 41 s on 4 vCPUs (Intel Xeon).", "r²SCAN+rVV10 single point with independent-particle optics (7 atoms, 72 k-points, 1 k-point for the optics, 24 empty bands): 38 s on 4 vCPUs (Intel Xeon).", "Together these used 7.9 vCPU-minutes."]}}